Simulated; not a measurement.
{"material": "amorphous SiO₂/largely crystalline HfO₂ with an oxide layer of 75% Ti and 25% Be", "family": "dipole layers between amorphous silica and largely crystalline hafnia", "design": {"dopant": "Ti", "codopant": "Be", "share": 25}, "added_cations_1e14_per_cm2": {"Be": 1.81, "Ti": 5.44}, "method": "Learned potentials made this structure. NEP89 quenched the two films, and PET-MAD relaxed them, and then, with every mass set to 25 u, melted the middle of the stack at 5000 K, held it at 3200 K for 4.5 ps, cooled it to 1400 K in 9 ps and then to 100 K, and relaxed it. r²SCAN at 500 eV (PAW, Γ point, dipole correction) then relaxed it for up to 12 steps, towards 0.12 eV/Å. Atoms tagged 0 stayed where the potentials put them, and those tagged 2 moved as one body. The undoped stacks' and crystalline oxides' values were calculated beforehand in the DFT code, with the same PAW files. A threshold shift is the vacuum step of a blank, which is the same stack with a layer of HfO₂, less this stack's.", "check_against_measurements": "This method missed its check: for six elements, differences between mean shifts were 0.32 V off, where 0.25 was allowed and predicting no change gives 0.44. That supports a large change's direction, and not its size. The other quantities are unchecked. No measured shift was compared for Be. Measured with Ti alone, in other stacks: about +0.25 V for 1 nm of its oxide (Maeng et al., Applied Physics Letters 96, 082905, 2010).", "limits": "There is no silicon channel, gate metal or fixed charge, and the layer was put at the interface by hand. The potentials have no explicit long-range electrostatics. PET-MAD's energies favour large dipoles more than r²SCAN's do, so it probably exaggerates differences between layers. The slab's free faces can set its gap. The melt's height is fixed by an assumed volume for each oxide, which the added thickness mostly repeats.", "note": "This is one small glass. Its step scatters from glass to glass by 0.6 to 1.2 V, depending on the layer, so only the mean of many is a prediction. A state's shares are as the DFT code divides it among the atoms, and another division would give other shares.", "zero_of_the_shifts": "The blank only adds HfO₂ to HfO₂, which should shift nothing, yet its vacuum step lies 0.26 ± 0.05 V from that of the stack with no layer, for an unknown cause. So the zero of these shifts is unsure by about that much, and those from the blank were mostly more negative than the measured ones. This layer's mean shift is negative from the blank and positive from the stack with no layer, so the calculation doesn't show which way it moves a threshold.", "threshold_shift_of_all_cells_V": {"mean": -0.066, "standard_error": 0.066, "cells": 126, "mean_from_the_stack_with_no_layer": 0.199}, "r2SCAN": {"vacuum_step_hafnia_less_silica_eV": -1.741, "slab_gap_eV": 3.242, "highest_filled_state_shares": {"O": 0.93, "Si": 0.01, "Hf": 0.05, "Be": 0.0, "Ti": 0.01}, "lowest_empty_state_shares": {"O": 0.22, "Si": 0.0, "Hf": 0.04, "Be": 0.0, "Ti": 0.74}, "threshold_shift_V": 0.148, "largest_force_left_eV_per_angstrom": 0.108, "dopants": {"Be": {"effective_coordination_number": 2.42, "oxygen_bond_angstrom": 1.504, "share_of_its_oxygens_on_Si": 0.6, "share_of_its_oxygens_on_Hf": 0.4}, "Ti": {"effective_coordination_number": 4.48, "oxygen_bond_angstrom": 1.867, "share_of_its_oxygens_on_Si": 0.35, "share_of_its_oxygens_on_Hf": 0.65}}, "Si_O_Si_bridges": 41, "oxygens_on_one_Si": 14, "O_O_bonds": 0}, "structure_from_the_learned_potentials": {"cell_angstrom": [10.5, 10.5, 29.0], "elements": "O O O Si O O Si O O Si Si Si O O Si Si O Si O Si O Si Si Si O O Si O Si O O O Si Si O O Si O O Si O O Si O O O O O O O O O O Si O Si Si O O Si O O O O O O O O Si O O O O O O O Hf Hf Hf Hf Hf Hf O Hf O Hf O O O O Hf O Hf O O O Hf O O Hf O O O O O O Hf Hf O O O O Hf Hf O O O O O O O O O O Hf O O O O O Hf Hf Hf Hf O Hf O Hf O O O O O Hf Be Ti O Ti O O O O O O O O Ti O Ti O O Ti O O Ti Be", "tags": "1001000010000011101111011111001000101000010000101111001100011000011101012112222121111112122211222211221111112121212121112122212122112222121212211111111111111111111111", "positions_angstrom": [[8.299, 1.844, 17.614], [1.394, 6.51, 7.642], [8.62, 4.161, 5.385], [1.063, 5.122, 12.486], [8.257, 10.079, 8.924], [5.277, 7.773, 5.856], [3.845, 8.242, 6.424], [9.301, 0.424, 6.823], [4.752, 8.55, 10.236], [4.896, 7.31, 9.135], [1.675, 0.043, 9.01], [8.517, 4.153, 8.513], [9.757, 8.275, 7.556], [2.667, 0.768, 7.973], [9.216, 10.017, 12.153], [5.072, 2.564, 11.305], [4.955, 1.732, 12.658], [6.628, 7.547, 6.71], [4.359, 5.98, 9.89], [3.403, 9.138, 10.98], [3.988, 2.24, 10.119], [8.129, 7.406, 13.16], [4.367, 3.67, 6.427], [5.176, 6.361, 13.83], [10.448, 9.136, 11.505], [10.283, 4.436, 11.751], [8.749, 4.961, 11.583], [0.733, 6.719, 12.492], [2.022, 5.938, 6.26], [6.277, 7.185, 8.277], [8.147, 8.964, 12.753], [3.202, 4.806, 6.293], [3.911, 0.792, 6.963], [8.727, 9.536, 7.474], [6.337, 2.311, 10.114], [3.847, 7.892, 8.028], [0.734, 7.744, 11.235], [3.892, 2.138, 6.005], [4.679, 3.568, 8.017], [0.535, 7.675, 8.363], [0.061, 2.708, 6.554], [7.876, 4.287, 12.807], [7.195, 4.681, 6.055], [7.486, 8.92, 6.643], [1.434, 8.998, 8.606], [0.747, 5.16, 5.543], [9.0, 7.139, 14.482], [3.81, 9.864, 6.182], [0.15, 7.113, 9.842], [8.502, 0.634, 11.291], [6.62, 6.928, 13.418], [7.51, 5.358, 15.834], [7.202, 4.192, 7.593], [10.064, 4.243, 6.204], [8.618, 6.56, 11.841], [3.938, 5.362, 11.353], [5.148, 2.332, 8.945], [7.341, 6.294, 5.994], [0.371, 0.977, 8.809], [8.924, 2.205, 16.119], [2.546, 10.412, 10.374], [2.702, 7.331, 5.67], [9.688, 4.899, 7.656], [8.979, 2.593, 8.629], [5.714, 4.137, 5.577], [2.328, 7.939, 11.011], [4.984, 4.144, 11.586], [8.297, 4.682, 10.027], [9.943, 1.676, 7.678], [4.223, 6.422, 12.529], [5.21, 1.019, 7.959], [3.802, 9.627, 12.463], [10.022, 0.905, 23.615], [9.894, 7.145, 19.894], [2.801, 8.42, 17.056], [1.272, 3.298, 21.599], [3.025, 4.715, 22.081], [1.272, 2.053, 23.187], [8.278, 7.297, 23.19], [1.171, 7.724, 16.296], [6.524, 4.716, 22.08], [8.314, 3.058, 19.477], [6.393, 9.736, 16.481], [8.234, 8.361, 19.52], [3.103, 7.118, 19.645], [4.666, 8.791, 16.226], [4.617, 9.739, 18.215], [8.284, 8.547, 21.608], [10.142, 9.71, 19.993], [1.274, 5.826, 21.8], [10.025, 9.961, 22.093], [1.276, 8.547, 21.607], [1.369, 3.019, 19.401], [6.537, 7.118, 19.717], [10.028, 8.594, 23.57], [3.024, 8.596, 23.563], [8.274, 2.05, 23.185], [3.022, 3.348, 23.555], [7.683, 2.555, 15.152], [6.605, 5.721, 18.195], [10.023, 3.346, 23.561], [4.773, 0.577, 21.796], [1.128, 6.528, 18.321], [8.365, 4.547, 18.165], [6.471, 9.67, 19.926], [0.374, 8.963, 17.738], [4.787, 8.213, 19.533], [3.121, 5.707, 18.079], [4.775, 5.83, 21.792], [3.102, 1.922, 19.907], [6.521, 3.347, 23.551], [2.829, 9.699, 19.922], [3.022, 9.964, 22.089], [6.44, 0.329, 18.12], [3.028, 6.153, 23.608], [6.522, 4.471, 19.914], [8.276, 0.574, 21.801], [3.003, 4.442, 19.838], [9.903, 0.375, 13.352], [8.288, 9.874, 18.226], [3.023, 0.907, 23.611], [9.904, 0.835, 16.045], [1.271, 0.575, 21.802], [4.771, 3.303, 21.597], [6.523, 9.964, 22.089], [4.673, 1.641, 17.984], [6.525, 6.153, 23.608], [1.55, 1.124, 18.053], [8.279, 3.298, 21.599], [8.276, 5.826, 21.797], [10.048, 0.327, 18.196], [4.858, 3.112, 19.445], [4.772, 2.053, 23.181], [4.777, 7.3, 23.187], [10.024, 6.151, 23.613], [10.025, 4.713, 22.085], [6.621, 1.955, 19.57], [1.275, 7.298, 23.191], [1.694, 3.997, 17.628], [6.526, 8.595, 23.561], [2.066, 1.146, 13.927], [4.775, 8.552, 21.605], [6.521, 0.907, 23.609], [1.228, 8.21, 19.53], [8.777, 6.255, 15.666], [0.611, 0.279, 14.601], [4.864, 4.509, 17.947], [7.097, 4.212, 14.474], [1.165, 4.615, 14.04], [2.298, 5.939, 16.133], [1.003, 9.069, 14.856], [8.325, 6.998, 17.943], [10.201, 4.472, 19.858], [5.382, 4.785, 14.302], [10.193, 5.974, 16.399], [10.067, 3.342, 16.033], [3.765, 0.553, 13.556], [2.4, 4.858, 11.567], [9.817, 5.865, 18.517], [4.142, 10.378, 15.127], [4.589, 7.313, 14.955], [0.928, 4.6, 15.872], [10.063, 1.943, 19.502], [4.97, 7.039, 17.739], [3.197, 0.595, 18.638], [8.063, 0.632, 9.912]]}, "structure_after_r2SCAN": {"cell_angstrom": [10.5, 10.5, 29.0], "elements": "O O O Si O O Si O O Si Si Si O O Si Si O Si O Si O Si Si Si O O Si O Si O O O Si Si O O Si O O Si O O Si O O O O O O O O O O Si O Si Si O O Si O O O O O O O O Si O O O O O O O Hf Hf Hf Hf Hf Hf O Hf O Hf O O O O Hf O Hf O O O Hf O O Hf O O O O O O Hf Hf O O O O Hf Hf O O O O O O O O O O Hf O O O O O Hf Hf Hf Hf O Hf O Hf O O O O O Hf Be Ti O Ti O O O O O O O O Ti O Ti O O Ti O O Ti Be", "tags": "1001000010000011101111011111001000101000010000101111001100011000011101012112222121111112122211222211221111112121212121112122212122112222121212211111111111111111111111", "positions_angstrom": [[8.774, 2.08, 17.521], [1.394, 6.51, 7.642], [8.62, 4.161, 5.385], [1.248, 5.142, 12.408], [8.257, 10.079, 8.924], [5.277, 7.773, 5.856], [3.845, 8.242, 6.424], [9.301, 0.424, 6.823], [4.802, 8.576, 10.206], [4.896, 7.31, 9.135], [1.675, 0.043, 9.01], [8.517, 4.153, 8.513], [9.757, 8.275, 7.556], [2.667, 0.768, 7.973], [9.35, 10.089, 12.076], [5.254, 2.604, 11.288], [5.247, 1.736, 12.622], [6.628, 7.547, 6.71], [4.455, 5.977, 9.913], [3.469, 9.177, 10.952], [4.073, 2.275, 10.191], [8.309, 7.493, 13.016], [4.367, 3.67, 6.427], [5.408, 6.443, 13.786], [10.563, 9.156, 11.464], [10.456, 4.461, 11.69], [8.935, 5.031, 11.526], [0.906, 6.729, 12.466], [2.022, 5.938, 6.26], [6.277, 7.185, 8.277], [8.224, 9.051, 12.607], [3.202, 4.806, 6.293], [3.911, 0.792, 6.963], [8.727, 9.536, 7.474], [6.416, 2.339, 10.039], [3.847, 7.892, 8.028], [0.831, 7.754, 11.207], [3.892, 2.138, 6.005], [4.679, 3.568, 8.017], [0.535, 7.675, 8.363], [0.061, 2.708, 6.554], [8.091, 4.406, 12.787], [7.195, 4.681, 6.055], [7.486, 8.92, 6.643], [1.434, 8.998, 8.606], [0.747, 5.16, 5.543], [9.187, 7.309, 14.339], [3.81, 9.864, 6.182], [0.222, 7.092, 9.844], [8.7, 0.749, 11.216], [6.836, 6.873, 13.187], [7.893, 5.595, 15.834], [7.202, 4.192, 7.593], [10.064, 4.243, 6.204], [8.867, 6.641, 11.732], [4.088, 5.361, 11.376], [5.148, 2.332, 8.945], [7.341, 6.294, 5.994], [0.371, 0.977, 8.809], [9.373, 2.446, 16.029], [2.577, 10.433, 10.361], [2.702, 7.331, 5.67], [9.688, 4.899, 7.656], [8.979, 2.593, 8.629], [5.714, 4.137, 5.577], [2.421, 7.96, 10.978], [5.166, 4.173, 11.62], [8.369, 4.698, 10.028], [9.943, 1.676, 7.678], [4.321, 6.398, 12.592], [5.21, 1.019, 7.959], [3.913, 9.668, 12.425], [10.582, 1.167, 23.466], [10.45, 7.398, 19.757], [3.343, 8.555, 16.954], [1.833, 3.56, 21.45], [3.586, 4.977, 21.932], [1.833, 2.315, 23.038], [8.839, 7.559, 23.041], [1.698, 7.93, 16.171], [7.085, 4.978, 21.931], [8.838, 3.302, 19.352], [6.895, 10.056, 16.297], [8.782, 8.605, 19.372], [3.66, 7.369, 19.488], [5.19, 9.038, 16.107], [5.163, 9.988, 18.075], [8.844, 8.809, 21.459], [10.697, 9.967, 19.846], [1.835, 6.088, 21.651], [10.586, 10.223, 21.944], [1.837, 8.809, 21.458], [1.909, 3.263, 19.27], [7.099, 7.369, 19.571], [10.589, 8.856, 23.421], [3.584, 8.858, 23.414], [8.834, 2.312, 23.036], [3.583, 3.61, 23.406], [8.098, 2.792, 15.108], [7.151, 5.966, 18.023], [10.584, 3.608, 23.412], [5.334, 0.839, 21.647], [1.666, 6.779, 18.167], [8.924, 4.802, 18.064], [7.03, 9.918, 19.776], [0.949, 9.233, 17.602], [5.352, 8.46, 19.39], [3.662, 5.967, 17.914], [5.336, 6.092, 21.643], [3.658, 2.182, 19.775], [7.082, 3.609, 23.402], [3.384, 9.957, 19.775], [3.583, 10.226, 21.94], [6.993, 0.587, 17.972], [3.589, 6.415, 23.46], [7.061, 4.721, 19.762], [8.837, 0.836, 21.652], [3.554, 4.702, 19.68], [10.065, 0.392, 13.298], [8.837, 10.108, 18.066], [3.584, 1.169, 23.462], [10.356, 1.08, 15.92], [1.832, 0.837, 21.653], [5.332, 3.565, 21.448], [7.084, 10.226, 21.94], [5.221, 1.906, 17.842], [7.086, 6.415, 23.459], [2.096, 1.389, 17.936], [8.84, 3.56, 21.45], [8.837, 6.088, 21.648], [10.595, 0.569, 18.068], [5.404, 3.374, 19.299], [5.333, 2.315, 23.032], [5.338, 7.562, 23.038], [10.585, 6.413, 23.464], [10.586, 4.975, 21.936], [7.145, 2.204, 19.464], [1.836, 7.56, 23.042], [2.198, 4.243, 17.511], [7.087, 8.857, 23.412], [2.306, 1.3, 13.75], [5.336, 8.814, 21.456], [7.082, 1.169, 23.46], [1.796, 8.464, 19.38], [9.18, 6.494, 15.586], [0.892, 0.393, 14.433], [5.402, 4.768, 17.795], [7.408, 4.427, 14.479], [1.478, 4.653, 13.946], [2.778, 6.122, 15.958], [1.404, 9.214, 14.712], [8.887, 7.25, 17.792], [10.765, 4.732, 19.731], [5.658, 4.922, 14.399], [10.671, 6.24, 16.218], [10.492, 3.594, 16.014], [3.992, 0.625, 13.475], [2.557, 4.842, 11.484], [10.367, 6.11, 18.396], [4.424, 10.576, 15.087], [5.017, 7.559, 14.843], [1.386, 4.806, 15.767], [10.597, 2.199, 19.358], [5.543, 7.308, 17.592], [3.75, 0.864, 18.5], [8.157, 0.675, 9.876]]}, "run_times": ["melt and quench of 2 cells with the learned potential PET-MAD, 64 runs (166 atoms): 2,324 to 5,666 s each on 4 vCPUs (AMD EPYC, Intel Xeon).", "r²SCAN relaxation, 128 runs (166 atoms): 115 to 806 s each on 16 vCPUs (AMD EPYC, Intel Xeon).", "HSE06 single point, 4 runs (166 atoms): 637 to 804 s each on 16 vCPUs (AMD EPYC, Intel Xeon)."]}